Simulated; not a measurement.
{"formula": "Mn23FeO32", "space_group": "P-1", "property": "electric field gradients and quadrupole couplings", "method": {"name": "r²SCAN+U (U = 1.7 eV on Mn and 2.5 eV on Fe)", "program": "dft", "known_error": "In our tests on 74 crystals, none a known magnet or with a U, 83 quadrupole couplings lay typically 10% from the measured ones, but small ones can be far off, and in four salts with nearly degenerate d orbitals Fe's Mössbauer splittings were mostly 1.6 to 3 times too large."}, "notes": ["The gradients are for atoms at rest. Vzz is the tensor's principal value of largest size. A coupling is the size of eQVzz/h, for the isotope's tabulated quadrupole moment Q (Stone, IAEA, INDC(NDS)-0833, 2021). A site's number counts its element's sites in the structure's order.", "The remaining notes are on the crystal's structure and ground state.", "In our tests on oxides, the gap in r²SCAN with a U missed measured ones by 0.5 eV on average, and was about as often too wide as too narrow.", "r²SCAN+U can choose the wrong magnetic order, or give one to a crystal that really has none."], "caution": "Some of these results are doubtful; see the notes after them.", "structure": {"cell": {"a": 6.258, "b": 10.276, "c": 10.28, "alpha": 105.17, "beta": 94.78, "gamma": 94.48}, "sites": [["Mn", "1a", 0, 0, 0], ["Mn", "1e", 0.5, 0.5, 0], ["Mn", "1f", 0.5, 0, 0.5], ["Mn", "2i", 0.0014, 0.5645, 0.1872], ["Mn", "2i", 0.0019, 0.9382, 0.312], ["Mn", "2i", 0.0066, 0.7477, 0.7478], ["Mn", "2i", 0.2442, 0.2508, 0.5038], ["Mn", "2i", 0.2489, 0.2501, 0.0008], ["Mn", "2i", 0.2516, 0.7507, -0.0009], ["Mn", "2i", 0.2548, 0.7507, 0.4994], ["Mn", "2i", 0.4913, 0.4357, 0.3138], ["Mn", "2i", 0.4989, 0.2504, 0.7513], ["Mn", "2i", 0.5013, 0.9373, 0.8115], ["Fe", "1g", 0, 0.5, 0.5], ["O", "2i", 0.0054, 0.1294, 0.8937], ["O", "2i", 0.0046, 0.1438, 0.3794], ["O", "2i", 0.01, 0.6425, 0.8769], ["O", "2i", 0.012, 0.6327, 0.3905], ["O", "2i", 0.2139, 0.3729, 0.3862], ["O", "2i", 0.2263, 0.1296, 0.1163], ["O", "2i", 0.229, 0.8651, 0.8777], ["O", "2i", 0.2395, 0.6311, 0.6159], ["O", "2i", 0.2708, 0.135, 0.6232], ["O", "2i", 0.2718, 0.372, 0.8864], ["O", "2i", 0.2733, 0.6356, 0.1205], ["O", "2i", 0.2743, 0.8723, 0.3847], ["O", "2i", 0.4888, 0.3574, 0.6231], ["O", "2i", 0.4902, 0.3723, 0.1082], ["O", "2i", 0.4945, 0.8571, 0.1203], ["O", "2i", 0.4991, 0.8703, 0.6062]], "relaxed_in": "r²SCAN+U (U = 1.7 eV on Mn and 2.5 eV on Fe)", "starting_structure": "a calculated one from the Materials Project"}, "values": {"sites": {"Mn1": {"Vzz_1e21_V_per_m2": 2.15, "asymmetry": 0.74, "Vzz_axis": "at 46° to its shortest bond (to O)", "isotope": "55Mn", "quadrupole_coupling_size_MHz": 17.2, "highest_NQR_line_MHz": 4.74}, "Mn2": {"Vzz_1e21_V_per_m2": 2.79, "asymmetry": 0.44, "Vzz_axis": "at 45° to its shortest bond (to O)", "isotope": "55Mn", "quadrupole_coupling_size_MHz": 22.2, "highest_NQR_line_MHz": 6.45}, "Mn3": {"Vzz_1e21_V_per_m2": -1.86, "asymmetry": 0.78, "Vzz_axis": "at 37° to its shortest bond (to O)", "isotope": "55Mn", "quadrupole_coupling_size_MHz": 14.8, "highest_NQR_line_MHz": 4.07}, "Mn4": {"Vzz_1e21_V_per_m2": -1.31, "asymmetry": 0.68, "isotope": "55Mn", "quadrupole_coupling_size_MHz": 10.4, "highest_NQR_line_MHz": 2.91}, "Mn5": {"Vzz_1e21_V_per_m2": -1.59, "asymmetry": 0.27, "isotope": "55Mn", "quadrupole_coupling_size_MHz": 12.7, "highest_NQR_line_MHz": 3.76}, "Mn6": {"Vzz_1e21_V_per_m2": 2.32, "asymmetry": 0.58, "isotope": "55Mn", "quadrupole_coupling_size_MHz": 18.5, "highest_NQR_line_MHz": 5.26}, "Mn7": {"Vzz_1e21_V_per_m2": 2.68, "asymmetry": 0.45, "isotope": "55Mn", "quadrupole_coupling_size_MHz": 21.4, "highest_NQR_line_MHz": 6.19}, "Mn8": {"Vzz_1e21_V_per_m2": -2.11, "asymmetry": 1.0, "isotope": "55Mn", "quadrupole_coupling_size_MHz": 16.8, "highest_NQR_line_MHz": 4.45}, "Mn9": {"Vzz_1e21_V_per_m2": 2.07, "asymmetry": 0.9, "isotope": "55Mn", "quadrupole_coupling_size_MHz": 16.5, "highest_NQR_line_MHz": 4.44}, "Mn10": {"Vzz_1e21_V_per_m2": -1.75, "asymmetry": 0.48, "isotope": "55Mn", "quadrupole_coupling_size_MHz": 14.0, "highest_NQR_line_MHz": 4.03}, "Mn11": {"Vzz_1e21_V_per_m2": -1.79, "asymmetry": 0.73, "isotope": "55Mn", "quadrupole_coupling_size_MHz": 14.3, "highest_NQR_line_MHz": 3.95}, "Mn12": {"Vzz_1e21_V_per_m2": 2.43, "asymmetry": 0.51, "isotope": "55Mn", "quadrupole_coupling_size_MHz": 19.4, "highest_NQR_line_MHz": 5.56}, "Mn13": {"Vzz_1e21_V_per_m2": -1.79, "asymmetry": 0.11, "isotope": "55Mn", "quadrupole_coupling_size_MHz": 14.3, "highest_NQR_line_MHz": 4.28}, "Fe": {"Vzz_1e21_V_per_m2": 7.35, "asymmetry": 0.68}, "O1": {"Vzz_1e21_V_per_m2": -2.8, "asymmetry": 0.27, "isotope": "17O", "quadrupole_coupling_size_MHz": 1.73, "highest_NQR_line_MHz": 0.513}, "O2": {"Vzz_1e21_V_per_m2": -3.11, "asymmetry": 0.36, "isotope": "17O", "quadrupole_coupling_size_MHz": 1.93, "highest_NQR_line_MHz": 0.564}, "O3": {"Vzz_1e21_V_per_m2": -3.08, "asymmetry": 0.21, "isotope": "17O", "quadrupole_coupling_size_MHz": 1.91, "highest_NQR_line_MHz": 0.567}, "O4": {"Vzz_1e21_V_per_m2": 2.91, "asymmetry": 0.58, "isotope": "17O", "quadrupole_coupling_size_MHz": 1.8, "highest_NQR_line_MHz": 0.51}, "O5": {"Vzz_1e21_V_per_m2": 0.84, "asymmetry": 0.93, "isotope": "17O", "quadrupole_coupling_size_MHz": 0.519, "highest_NQR_line_MHz": 0.139}, "O6": {"Vzz_1e21_V_per_m2": -2.93, "asymmetry": 0.39, "isotope": "17O", "quadrupole_coupling_size_MHz": 1.82, "highest_NQR_line_MHz": 0.53}, "O7": {"Vzz_1e21_V_per_m2": -3.02, "asymmetry": 0.38, "isotope": "17O", "quadrupole_coupling_size_MHz": 1.87, "highest_NQR_line_MHz": 0.546}, "O8": {"Vzz_1e21_V_per_m2": 2.8, "asymmetry": 0.76, "isotope": "17O", "quadrupole_coupling_size_MHz": 1.73, "highest_NQR_line_MHz": 0.477}, "O9": {"Vzz_1e21_V_per_m2": -3.15, "asymmetry": 0.29, "isotope": "17O", "quadrupole_coupling_size_MHz": 1.95, "highest_NQR_line_MHz": 0.576}, "O10": {"Vzz_1e21_V_per_m2": -2.86, "asymmetry": 0.43, "isotope": "17O", "quadrupole_coupling_size_MHz": 1.77, "highest_NQR_line_MHz": 0.514}, "O11": {"Vzz_1e21_V_per_m2": -2.87, "asymmetry": 0.32, "isotope": "17O", "quadrupole_coupling_size_MHz": 1.77, "highest_NQR_line_MHz": 0.522}, "O12": {"Vzz_1e21_V_per_m2": -2.8, "asymmetry": 0.3, "isotope": "17O", "quadrupole_coupling_size_MHz": 1.73, "highest_NQR_line_MHz": 0.511}, "O13": {"Vzz_1e21_V_per_m2": -3.21, "asymmetry": 0.25, "isotope": "17O", "quadrupole_coupling_size_MHz": 1.99, "highest_NQR_line_MHz": 0.589}, "O14": {"Vzz_1e21_V_per_m2": -3.07, "asymmetry": 0.32, "isotope": "17O", "quadrupole_coupling_size_MHz": 1.9, "highest_NQR_line_MHz": 0.558}, "O15": {"Vzz_1e21_V_per_m2": -2.9, "asymmetry": 0.32, "isotope": "17O", "quadrupole_coupling_size_MHz": 1.79, "highest_NQR_line_MHz": 0.528}, "O16": {"Vzz_1e21_V_per_m2": -2.55, "asymmetry": 0.19, "isotope": "17O", "quadrupole_coupling_size_MHz": 1.58, "highest_NQR_line_MHz": 0.471}}}, "ground_state": {"method": "r²SCAN+U", "program": "dft", "energy_above_hull_meV_per_atom": 3, "magnetic_order": "ferrimagnetic"}, "notes_on_the_results": {"notes": ["By Löwdin's projections, Mn12's d orbitals hold 5.06 electrons, and dxy + dx²−y² − (dxz + dyz)/2 − dz² is +0.22, with z along the axis of Vzz; Mn2's d orbitals hold 5.06 electrons, and dxy + dx²−y² − (dxz + dyz)/2 − dz² is +0.22, with z along the axis of Vzz; Mn7's d orbitals hold 5.05 electrons, and dxy + dx²−y² − (dxz + dyz)/2 − dz² is +0.21, with z along the axis of Vzz. These counts move charge from anions to cations, so they compare only between sites with like neighbours, and to about 0.03 electron. A positive imbalance makes Vzz more positive, but uneven p orbitals, which aren't counted, often outweigh it.", "The gradients are those of the magnetic state, whose order, uneven filling of the orbitals or slight distortion can give a site a gradient or an asymmetry that the structure's symmetry forbids. Where it makes a site's atoms differ, the largest is given. Vzz runs from +2.47 to +2.68 at Mn7, from +2.26 to +2.43 at Mn12, from −1.79 to −1.74 at Mn13, from −3.11 to −2.99 at O2, from +2.68 to +2.91 at O4, from −2.93 to −2.70 at O6, from −3.02 to −2.89 at O7, from +2.63 to +2.80 at O8, from −2.80 to −2.57 at O12, from −3.07 to −2.96 at O14 and from −2.90 to −2.78 at O15. An NQR line leaves out the hyperfine field of that order, which would split it.", "Where the asymmetry is near 1, Vzz's sign and axis say little.", "The remaining notes are on the crystal's structure and ground state.", "In its magnetic order, a distortion shifts atoms by up to 0.01 Å, which is averaged out in the structure that is given.", "The electrons with a U may settle in several states, and this is the lowest that a search found in this cell."]}, "run_times": {"this_property": ["r²SCAN+U single point with electric field gradients (56 atoms, 90 k-points, spin-polarised): 16 min on 16 vCPUs (AMD EPYC).", "r²SCAN+U single point (56 atoms, 90 k-points, spin-polarised): 21 min on 16 vCPUs (AMD EPYC).", "Together these used 10 vCPU-hours."]}}